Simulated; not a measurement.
{"formula": "Y4N2Se2S", "space_group": "C2/m", "property": "spin–orbit splittings at the band edges", "method": {"name": "r²SCAN with spin–orbit coupling", "program": "dft", "known_error": "In our tests on 11 semiconductors with no atom heavier than tellurium, r²SCAN's split-off energies were typically 5% under the measured ones (in Carrier and Wei, arXiv:cond-mat/0403409), while its gaps are usually too narrow, and its spin splittings have had only one test against measurement (Sakano et al., arXiv:1205.3005)."}, "notes": ["The bands, and so the gap, were made self-consistent with spin–orbit coupling, with no atom moved.", "The crystal has an inversion, which with time reversal keeps every level twofold, so no band's spins are split.", "Coordinates of k are in the reciprocal axes of the conventional cell.", "The remaining notes are on the crystal's structure and ground state.", "The gap in r²SCAN is typically 20 to 30% too narrow, by our tests."], "structure": {"cell": {"a": 13.254, "b": 3.905, "c": 10.077, "beta": 129.8}, "sites": [["Y", "4i", 0.241, 0, 0.3561], ["Y", "4i", 0.4415, 0, 0.1438], ["N", "4i", 0.3531, 0, 0.6403], ["Se", "4i", 0.165, 0, 0.7725], ["S", "2a", 0, 0, 0]], "relaxed_in": "r²SCAN", "starting_structure": "a calculated one, made by putting other elements into a structure from the Materials Project or the Crystallography Open Database and relaxing it with the learned potential PET-OMat"}, "values": {"r²SCAN_gap_without_the_coupling_eV": 1.78, "r²SCAN_gap_with_the_coupling_eV": 1.78, "valence_top_at": "zone-boundary point k = (1, 0, −0.5)", "conduction_bottom_at": "near k = (0.75, 0, −0.83)", "valence_spin_splitting_meV": 0, "valence_spin_splitting_coefficient_α_eV_Å": 0, "conduction_spin_splitting_meV": 0, "conduction_spin_splitting_coefficient_α_eV_Å": 0}, "ground_state": {"method": "r²SCAN", "program": "dft", "energy_above_hull_meV_per_atom": 0, "magnetic_order": "none"}, "notes_on_the_results": {"notes": ["Without the coupling, neither edge is a threefold level that lies clear of the other bands, so no split-off energy is given."]}, "run_times": {"this_property": ["r²SCAN+SOC single point with band energies (9 atoms, 48 k-points, with a search for the band edges over many further k-points): 10 s on 16 vCPUs (AMD EPYC)."]}}